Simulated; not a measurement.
{"material": "amorphous Ta₀.₉Al₀.₁O₂.₄ on SiGe", "family": "amorphous insulators on silicon, germanium and other cubic channels", "design": {"channel": "SiGe", "host": "Ta", "guest": "Al", "share": 0.1, "nitrogen": 0}, "what": "one periodic stack of amorphous Ta₀.₉Al₀.₁O₂.₄ and SiGe(001), with two interfaces", "formula": "Al3Ta31Ge44O98Si44", "method": "A stack is periodic, with two abrupt interfaces on SiGe(001), and has no native oxide, interlayer, hydrogen or fixed charge. The insulator has just enough extra anions to take the electrons of the faces' cut bonds. The channel is an unstrained, ordered cell of eight atoms, and not a random alloy. The insulator was melted and quenched between the faces by the learned potential PET-MAD, with every mass set to 25 u, under restraints that keep the channel whole, its back bonds free of anions, the anions apart and the film unpolarised. Then r²SCAN relaxed it for up to about eight steps at one k-point, with the channel's inner planes held, and lined up the two sides by the potentials at their atoms. The insulator's edges are medians over 6 cells of the glass alone, which PET-MAD quenched and r²SCAN relaxed. They are from PBE0 with 1/ε∞ of exact exchange, in one snapshot of PET-MAD's zero-point and 300 K vibrations. The channel's edges are HSE06's at r²SCAN's lattice, with the valence edge raised as spin–orbit coupling raises r²SCAN's. The code is our DFT code, but for the channel's lattice and spin–orbit shift and the glass's ε∞, which are VASP's.", "check_against_measurements": {"summary": "This method failed its check, against internal photoemission from one group on 12 channels and photoemission from seven groups on silicon. Between channels, a change in the insulator's conduction edge over the channel's valence edge was 0.68 eV off (root mean square), where 0.5 was allowed and predicting no change gives 0.70. A change of insulator was 0.69 eV off for electrons, against 0.64, and 0.87 for holes, against 0.92. Without silica, both were about twice as far off as predicting no change. Against internal photoemission, the conduction edges of insulators other than silica lay 0.5 eV too low on silicon, on average, and 0.5 eV too high on germanium. Barriers for holes were 0.7 eV too high on average, and Al₂O₃'s and HfO₂'s on silicon 0.9 to 2.3 eV too high. Nine of the alloy channels weren't compared, SiGe among them. The channel's gap, which the barrier for electrons subtracts, is unchecked, as are the density, the permittivity and the bonds.", "properties": {}}, "caveats": ["The potential feels no long-range field, and it sets where the ions near the interface end up, and so the interface's dipole. Melting eight pairs again in r²SCAN moved their mean barriers by up to 0.7 eV, and the standard errors leave that out.", "A stack has a gap if r²SCAN gives it over 0.3 eV at its one k-point. The others are averaged in, and the mean is unsound if they are the majority.", "By our own rule, a cell is partly crystallised if its cations' strongest Bragg peak is over half a perfect crystal's. Glassy ones have 0.15 to 0.4 of it, and some lie between.", "The hybrid's gaps of these glasses can miss those of real films by about 2 eV either way. Silica's is 9.9 eV against a measured 8.9 (Afanas'ev and Stesmans, 2000)."], "this_stack": {"electron_barrier_ev": 1.116, "hole_barrier_ev": 3.75, "r2scan_gap_at_one_k_point_ev": 0.85}, "mean_of_all_stacks": {"electron_barrier_ev": 0.949, "hole_barrier_ev": 3.917, "percent_with_a_gap": 90.0}, "partly_crystallised": false, "strongest_bragg_peak_of_the_cations": 0.322, "mean_atom_of_the_channel_faces": {"bonds_to_insulator_anions": 2.062, "bonds_to_insulator_cations": 0.0, "bonds_along_the_face": 0.0, "share_with_under_four_bonds": 0.0}, "largest_force_left_ev_angstrom": 0.242, "quench_ps": 13.8, "structure_from_learned_potential": {"lattice_angstrom": [[11.106, 0.0, 0.0], [0.0, 11.106, 0.0], [0.0, 0.0, 32.351]], "sites_fractional": [["Si", 0.9578, 0.9836, 0.4403], ["Ge", 0.2717, 0.2719, 0.4308], ["Si", 0.9813, 0.4666, 0.4303], ["Ge", 0.2659, 0.7729, 0.4245], ["Si", 0.4796, 0.9666, 0.4297], ["Ge", 0.7634, 0.2794, 0.4248], ["Si", 0.4856, 0.4979, 0.4371], ["Ge", 0.7615, 0.7606, 0.4332], ["Si", 0.1153, 0.3654, 0.3861], ["Ge", 0.3861, 0.1234, 0.3889], ["Si", 0.1093, 0.8887, 0.3913], ["Ge", 0.3763, 0.6171, 0.3844], ["Si", 0.6154, 0.3926, 0.3871], ["Ge", 0.8747, 0.1205, 0.3886], ["Si", 0.6175, 0.8645, 0.387], ["Ge", 0.8846, 0.6224, 0.3898], ["Si", 0.9993, 0.2402, 0.3436], ["Ge", 0.2435, 0.005, 0.3462], ["Si", 0.0044, 0.7525, 0.3459], ["Ge", 0.2401, 0.4967, 0.3436], ["Si", 0.5054, 0.253, 0.3448], ["Ge", 0.7423, 0.998, 0.3452], ["Si", 0.5, 0.744, 0.3427], ["Ge", 0.7485, 0.5078, 0.3445], ["Si", 0.1223, 0.125, 0.3004], ["Ge", 0.3778, 0.375, 0.3004], ["Si", 0.1223, 0.625, 0.3004], ["Ge", 0.3778, 0.875, 0.3004], ["Si", 0.6223, 0.125, 0.3004], ["Ge", 0.8778, 0.375, 0.3004], ["Si", 0.6223, 0.625, 0.3004], ["Ge", 0.8778, 0.875, 0.3004], ["Si", 0.0027, 0.0, 0.2575], ["Ge", 0.2472, 0.25, 0.2575], ["Si", 0.0027, 0.5, 0.2575], ["Ge", 0.2472, 0.75, 0.2575], ["Si", 0.5027, 0.0, 0.2575], ["Ge", 0.7472, 0.25, 0.2575], ["Si", 0.5027, 0.5, 0.2575], ["Ge", 0.7472, 0.75, 0.2575], ["Si", 0.1223, 0.375, 0.2146], ["Ge", 0.3778, 0.125, 0.2146], ["Si", 0.1223, 0.875, 0.2146], ["Ge", 0.3778, 0.625, 0.2146], ["Si", 0.6223, 0.375, 0.2146], ["Ge", 0.8778, 0.125, 0.2146], ["Si", 0.6223, 0.875, 0.2146], ["Ge", 0.8778, 0.625, 0.2146], ["Si", 0.0027, 0.25, 0.1716], ["Ge", 0.2472, 0.0, 0.1716], ["Si", 0.0027, 0.75, 0.1716], ["Ge", 0.2472, 0.5, 0.1716], ["Si", 0.5027, 0.25, 0.1716], ["Ge", 0.7472, 0.0, 0.1716], ["Si", 0.5027, 0.75, 0.1716], ["Ge", 0.7472, 0.5, 0.1716], ["Si", 0.1223, 0.125, 0.1287], ["Ge", 0.3778, 0.375, 0.1287], ["Si", 0.1223, 0.625, 0.1287], ["Ge", 0.3778, 0.875, 0.1287], ["Si", 0.6223, 0.125, 0.1287], ["Ge", 0.8778, 0.375, 0.1287], ["Si", 0.6223, 0.625, 0.1287], ["Ge", 0.8778, 0.875, 0.1287], ["Si", 0.997, 0.0079, 0.089], ["Ge", 0.2396, 0.2566, 0.0882], ["Si", 0.0036, 0.4974, 0.0845], ["Ge", 0.2514, 0.7454, 0.0863], ["Si", 0.5057, 0.9993, 0.0869], ["Ge", 0.7483, 0.2514, 0.0836], ["Si", 0.5053, 0.5033, 0.0861], ["Ge", 0.7461, 0.7474, 0.0869], ["Si", 0.1215, 0.3727, 0.04], ["Ge", 0.3799, 0.1355, 0.052], ["Si", 0.116, 0.8771, 0.0523], ["Ge", 0.3904, 0.6318, 0.042], ["Si", 0.6247, 0.3826, 0.0423], ["Ge", 0.8894, 0.1325, 0.0413], ["Si", 0.6226, 0.8718, 0.0441], ["Ge", 0.8764, 0.6227, 0.0446], ["Si", 0.0416, 0.217, 0.9953], ["Ge", 0.2413, 0.0111, 0.0162], ["Si", 0.9837, 0.773, 0.0101], ["Ge", 0.2767, 0.4834, 0.0033], ["Si", 0.4759, 0.2734, 0.0084], ["Ge", 0.7791, 0.9736, 0.0065], ["Si", 0.5327, 0.7351, 0.9971], ["Ge", 0.7413, 0.5182, 0.9962], ["O", 0.4615, 0.5059, 0.7768], ["O", 0.1466, 0.1137, 0.9869], ["O", 0.5573, 0.0154, 0.4684], ["O", 0.0924, 0.1597, 0.8506], ["O", 0.5736, 0.7555, 0.621], ["O", 0.0065, 0.2165, 0.5689], ["O", 0.4614, 0.8294, 0.8779], ["Ta", 0.9576, 0.0693, 0.5442], ["Ta", 0.4859, 0.7739, 0.8248], ["O", 0.5007, 0.2575, 0.6213], ["Ta", 0.1439, 0.6684, 0.9262], ["O", 0.8764, 0.2785, 0.8702], ["Al", 0.9284, 0.8669, 0.6128], ["O", 0.9971, 0.0111, 0.9054], ["O", 0.0483, 0.7926, 0.7404], ["O", 0.8962, 0.0063, 0.5941], ["Ta", 0.6507, 0.2526, 0.7395], ["O", 0.2004, 0.7235, 0.4716], ["O", 0.6214, 0.1322, 0.6965], ["O", 0.2489, 0.7871, 0.9131], ["Ta", 0.1631, 0.7736, 0.7845], ["Ta", 0.0644, 0.816, 0.6823], ["Ta", 0.1505, 0.6082, 0.5096], ["Ta", 0.3864, 0.3558, 0.512], ["O", 0.0406, 0.2241, 0.7627], ["O", 0.9888, 0.4872, 0.7432], ["O", 0.8051, 0.2769, 0.7153], ["O", 0.7137, 0.7009, 0.4821], ["O", 0.6339, 0.4184, 0.8654], ["O", 0.0792, 0.865, 0.8303], ["O", 0.0893, 0.8451, 0.6209], ["O", 0.8666, 0.7579, 0.5818], ["O", 0.4746, 0.296, 0.8089], ["O", 0.3719, 0.3998, 0.4456], ["Ta", 0.9657, 0.8802, 0.8709], ["O", 0.7895, 0.6106, 0.7854], ["Ta", 0.2773, 0.0231, 0.7251], ["O", 0.5447, 0.1833, 0.9777], ["Ta", 0.962, 0.3297, 0.727], ["O", 0.7315, 0.0197, 0.9561], ["O", 0.5184, 0.7345, 0.5413], ["O", 0.0701, 0.5144, 0.4651], ["O", 0.5867, 0.9116, 0.8117], ["O", 0.2076, 0.2963, 0.9003], ["O", 0.692, 0.2184, 0.4682], ["Ta", 0.8646, 0.5946, 0.5715], ["Ta", 0.4944, 0.448, 0.8329], ["O", 0.663, 0.1414, 0.7823], ["Ta", 0.9549, 0.3122, 0.6157], ["O", 0.6628, 0.4166, 0.7614], ["O", 0.8637, 0.5192, 0.8584], ["O", 0.7011, 0.2751, 0.9259], ["O", 0.2687, 0.698, 0.7397], ["Ta", 0.3796, 0.9082, 0.9254], ["O", 0.0924, 0.9663, 0.5498], ["Al", 0.1788, 0.8552, 0.5746], ["O", 0.4828, 0.4864, 0.5585], ["O", 0.334, 0.8857, 0.5837], ["O", 0.545, 0.4823, 0.641], ["O", 0.6622, 0.6223, 0.7083], ["O", 0.5673, 0.9867, 0.5486], ["O", 0.2643, 0.3873, 0.8061], ["O", 0.3715, 0.477, 0.8702], ["O", 0.2467, 0.0334, 0.9112], ["Ta", 0.9622, 0.2305, 0.8194], ["O", 0.323, 0.3182, 0.5671], ["Ta", 0.121, 0.1397, 0.9078], ["O", 0.2939, 0.1765, 0.7542], ["O", 0.7751, 0.5876, 0.6284], ["O", 0.7849, 0.0965, 0.5307], ["O", 0.3212, 0.7542, 0.8149], ["O", 0.5379, 0.4475, 0.4866], ["Ta", 0.5906, 0.6131, 0.51], ["O", 0.0611, 0.6388, 0.805], ["O", 0.1375, 0.5576, 0.882], ["Ta", 0.4239, 0.4053, 0.6036], ["Ta", 0.5028, 0.1231, 0.6555], ["O", 0.9066, 0.8372, 0.6673], ["O", 0.7224, 0.5511, 0.5443], ["O", 0.1328, 0.6556, 0.6736], ["O", 0.0138, 0.2374, 0.9468], ["O", 0.4048, 0.9156, 0.7193], ["O", 0.8079, 0.8898, 0.85], ["Ta", 0.4983, 0.8686, 0.5808], ["Ta", 0.2741, 0.5714, 0.6865], ["O", 0.3509, 0.1157, 0.6776], ["O", 0.488, 0.7988, 0.9556], ["O", 0.051, 0.397, 0.8315], ["O", 0.5261, 0.981, 0.6288], ["O", 0.3019, 0.4847, 0.6372], ["O", 0.8873, 0.8651, 0.9897], ["Ta", 0.6327, 0.5841, 0.7637], ["O", 0.571, 0.6242, 0.8299], ["O", 0.0221, 0.3099, 0.6723], ["O", 0.513, 0.2327, 0.5258], ["O", 0.2364, 0.5521, 0.9562], ["O", 0.5041, 0.6356, 0.4573], ["O", 0.27, 0.4384, 0.7224], ["O", 0.9864, 0.0548, 0.4826], ["O", 0.2196, 0.9367, 0.7714], ["O", 0.1488, 0.9654, 0.6924], ["Ta", 0.2031, 0.4156, 0.8601], ["O", 0.3234, 0.9265, 0.9812], ["O", 0.2751, 0.2453, 0.486], ["O", 0.4208, 0.6602, 0.6839], ["O", 0.3789, 0.3647, 0.9877], ["O", 0.8041, 0.2823, 0.6229], ["O", 0.6317, 0.6331, 0.9861], ["O", 0.6679, 0.0964, 0.8708], ["Ta", 0.6285, 0.1249, 0.9299], ["O", 0.4815, 0.0424, 0.9177], ["Ta", 0.9342, 0.5244, 0.8031], ["Ta", 0.7824, 0.4034, 0.8932], ["Ta", 0.3589, 0.3323, 0.7602], ["O", 0.37, 0.8826, 0.4457], ["O", 0.862, 0.8773, 0.4513], ["Ta", 0.6291, 0.6211, 0.65], ["O", 0.8697, 0.3548, 0.7901], ["O", 0.5259, 0.7335, 0.7624], ["O", 0.8739, 0.0867, 0.8127], ["O", 0.1811, 0.7103, 0.5546], ["O", 0.4915, 0.3032, 0.7236], ["O", 0.8735, 0.3805, 0.4477], ["O", 0.0685, 0.7026, 0.9782], ["O", 0.9845, 0.5957, 0.5317], ["Al", 0.4122, 0.7608, 0.7264], ["Ta", 0.7124, 0.0218, 0.8238], ["O", 0.7994, 0.4847, 0.9458], ["Ta", 0.6271, 0.1167, 0.5095], ["O", 0.9936, 0.7465, 0.9032], ["O", 0.2738, 0.4951, 0.5159], ["O", 0.9617, 0.4721, 0.6002]]}, "structure_after_r2scan": {"lattice_angstrom": [[11.106, 0.0, 0.0], [0.0, 11.106, 0.0], [0.0, 0.0, 32.351]], "sites_fractional": [["Si", 0.9644, 0.983, 0.4345], ["Ge", 0.2745, 0.2702, 0.4267], ["Si", 0.984, 0.473, 0.4259], ["Ge", 0.2675, 0.7751, 0.4232], ["Si", 0.4839, 0.9675, 0.4251], ["Ge", 0.7695, 0.2837, 0.4215], ["Si", 0.4923, 0.4968, 0.4323], ["Ge", 0.7643, 0.7618, 0.4295], ["Si", 0.1184, 0.3661, 0.3846], ["Ge", 0.3877, 0.1239, 0.3863], ["Si", 0.114, 0.8868, 0.3892], ["Ge", 0.3752, 0.6186, 0.3849], ["Si", 0.621, 0.3923, 0.3851], ["Ge", 0.8764, 0.1228, 0.3867], ["Si", 0.6197, 0.862, 0.3846], ["Ge", 0.8842, 0.6251, 0.3869], ["Si", 0.0008, 0.2421, 0.3423], ["Ge", 0.2454, 0.0045, 0.3445], ["Si", 0.0056, 0.7537, 0.3442], ["Ge", 0.2423, 0.4979, 0.3428], ["Si", 0.5074, 0.2546, 0.3435], ["Ge", 0.7434, 0.9978, 0.3438], ["Si", 0.4985, 0.7423, 0.3418], ["Ge", 0.7502, 0.5082, 0.3424], ["Si", 0.1223, 0.125, 0.3004], ["Ge", 0.3778, 0.375, 0.3004], ["Si", 0.1223, 0.625, 0.3004], ["Ge", 0.3778, 0.875, 0.3004], ["Si", 0.6223, 0.125, 0.3004], ["Ge", 0.8778, 0.375, 0.3004], ["Si", 0.6223, 0.625, 0.3004], ["Ge", 0.8778, 0.875, 0.3004], ["Si", 0.0027, 0.0, 0.2575], ["Ge", 0.2472, 0.25, 0.2575], ["Si", 0.0027, 0.5, 0.2575], ["Ge", 0.2472, 0.75, 0.2575], ["Si", 0.5027, 0.0, 0.2575], ["Ge", 0.7472, 0.25, 0.2575], ["Si", 0.5027, 0.5, 0.2575], ["Ge", 0.7472, 0.75, 0.2575], ["Si", 0.1223, 0.375, 0.2146], ["Ge", 0.3778, 0.125, 0.2146], ["Si", 0.1223, 0.875, 0.2146], ["Ge", 0.3778, 0.625, 0.2146], ["Si", 0.6223, 0.375, 0.2146], ["Ge", 0.8778, 0.125, 0.2146], ["Si", 0.6223, 0.875, 0.2146], ["Ge", 0.8778, 0.625, 0.2146], ["Si", 0.0027, 0.25, 0.1716], ["Ge", 0.2472, 0.0, 0.1716], ["Si", 0.0027, 0.75, 0.1716], ["Ge", 0.2472, 0.5, 0.1716], ["Si", 0.5027, 0.25, 0.1716], ["Ge", 0.7472, 0.0, 0.1716], ["Si", 0.5027, 0.75, 0.1716], ["Ge", 0.7472, 0.5, 0.1716], ["Si", 0.1223, 0.125, 0.1287], ["Ge", 0.3778, 0.375, 0.1287], ["Si", 0.1223, 0.625, 0.1287], ["Ge", 0.3778, 0.875, 0.1287], ["Si", 0.6223, 0.125, 0.1287], ["Ge", 0.8778, 0.375, 0.1287], ["Si", 0.6223, 0.625, 0.1287], ["Ge", 0.8778, 0.875, 0.1287], ["Si", 0.0002, 0.004, 0.0879], ["Ge", 0.2418, 0.2543, 0.0878], ["Si", 0.0035, 0.4961, 0.0841], ["Ge", 0.2507, 0.7464, 0.0857], ["Si", 0.5058, 0.9987, 0.0864], ["Ge", 0.7502, 0.2496, 0.0832], ["Si", 0.5057, 0.5021, 0.0851], ["Ge", 0.7477, 0.7461, 0.0863], ["Si", 0.1213, 0.369, 0.039], ["Ge", 0.3818, 0.1351, 0.0496], ["Si", 0.116, 0.8739, 0.0483], ["Ge", 0.3875, 0.6309, 0.0407], ["Si", 0.6251, 0.378, 0.0404], ["Ge", 0.8905, 0.1281, 0.0397], ["Si", 0.6226, 0.8697, 0.0427], ["Ge", 0.879, 0.6225, 0.0428], ["Si", 0.0418, 0.2139, 0.9936], ["Ge", 0.2426, 0.011, 0.0137], ["Si", 0.982, 0.7711, 0.0052], ["Ge", 0.2732, 0.482, 0.0026], ["Si", 0.473, 0.2752, 0.0047], ["Ge", 0.7796, 0.9702, 0.0051], ["Si", 0.5338, 0.7295, 0.9967], ["Ge", 0.7411, 0.5168, 0.9955], ["O", 0.4176, 0.4966, 0.7762], ["O", 0.1497, 0.1124, 0.9812], ["O", 0.5668, 0.0195, 0.4622], ["O", 0.0992, 0.1606, 0.8517], ["O", 0.5778, 0.7593, 0.619], ["O", 0.0026, 0.1956, 0.5706], ["O", 0.4566, 0.8059, 0.8759], ["Ta", 0.9637, 0.0579, 0.5385], ["Ta", 0.4886, 0.7716, 0.8223], ["O", 0.5043, 0.2621, 0.6176], ["Ta", 0.1449, 0.6586, 0.9213], ["O", 0.8863, 0.2807, 0.87], ["Al", 0.9383, 0.8458, 0.6039], ["O", 0.0074, 0.001, 0.9023], ["O", 0.0506, 0.7902, 0.7341], ["O", 0.8888, 0.9752, 0.5818], ["Ta", 0.6257, 0.257, 0.7431], ["O", 0.2076, 0.7266, 0.4709], ["O", 0.6029, 0.1369, 0.7005], ["O", 0.2475, 0.7821, 0.9124], ["Ta", 0.164, 0.7799, 0.7785], ["Ta", 0.0684, 0.8166, 0.6758], ["Ta", 0.1591, 0.6019, 0.5068], ["Ta", 0.3941, 0.3518, 0.5071], ["O", 0.027, 0.2135, 0.7618], ["O", 0.99, 0.479, 0.7416], ["O", 0.7735, 0.3039, 0.7187], ["O", 0.7268, 0.7047, 0.4798], ["O", 0.6493, 0.4144, 0.8587], ["O", 0.0742, 0.8669, 0.8225], ["O", 0.0985, 0.8449, 0.615], ["O", 0.8987, 0.729, 0.5722], ["O", 0.5033, 0.2853, 0.7935], ["O", 0.3816, 0.3919, 0.44], ["Ta", 0.9681, 0.8755, 0.866], ["O", 0.8192, 0.628, 0.7826], ["Ta", 0.2818, 0.0233, 0.7172], ["O", 0.5263, 0.1883, 0.9691], ["Ta", 0.9416, 0.3243, 0.7294], ["O", 0.7302, 0.0251, 0.9552], ["O", 0.5351, 0.7349, 0.5378], ["O", 0.0706, 0.5336, 0.4591], ["O", 0.5855, 0.9094, 0.812], ["O", 0.2159, 0.2885, 0.9019], ["O", 0.6926, 0.2266, 0.4646], ["Ta", 0.8737, 0.5657, 0.5673], ["Ta", 0.5147, 0.4383, 0.8218], ["O", 0.6746, 0.1286, 0.779], ["Ta", 0.929, 0.2733, 0.6178], ["O", 0.6486, 0.4423, 0.7684], ["O", 0.8749, 0.5187, 0.8563], ["O", 0.7029, 0.2748, 0.9227], ["O", 0.272, 0.7, 0.7333], ["Ta", 0.383, 0.8987, 0.9244], ["O", 0.104, 0.9626, 0.5439], ["Al", 0.1899, 0.8531, 0.5693], ["O", 0.4989, 0.4912, 0.5553], ["O", 0.3454, 0.8822, 0.578], ["O", 0.5549, 0.4852, 0.6379], ["O", 0.6877, 0.6239, 0.705], ["O", 0.5758, 0.9836, 0.5421], ["O", 0.2663, 0.3305, 0.8052], ["O", 0.3927, 0.4429, 0.8616], ["O", 0.2548, 0.0275, 0.909], ["Ta", 0.9699, 0.2262, 0.8205], ["O", 0.3308, 0.3268, 0.5628], ["Ta", 0.1263, 0.1321, 0.9098], ["O", 0.3027, 0.1766, 0.7424], ["O", 0.7735, 0.5947, 0.6211], ["O", 0.7939, 0.0976, 0.5231], ["O", 0.3287, 0.7687, 0.8056], ["O", 0.5381, 0.4482, 0.4824], ["Ta", 0.6032, 0.6116, 0.5058], ["O", 0.0791, 0.6352, 0.8001], ["O", 0.1706, 0.5483, 0.8761], ["Ta", 0.4334, 0.4123, 0.5994], ["Ta", 0.5111, 0.1266, 0.6512], ["O", 0.9116, 0.8273, 0.6585], ["O", 0.7386, 0.5347, 0.5347], ["O", 0.1409, 0.6591, 0.6664], ["O", 0.0105, 0.2338, 0.9451], ["O", 0.4085, 0.9129, 0.7141], ["O", 0.8079, 0.8818, 0.8474], ["Ta", 0.5101, 0.8698, 0.5767], ["Ta", 0.2794, 0.5762, 0.6826], ["O", 0.3544, 0.1042, 0.6663], ["O", 0.487, 0.7884, 0.9542], ["O", 0.0643, 0.3948, 0.8281], ["O", 0.5453, 0.9898, 0.6223], ["O", 0.3128, 0.4957, 0.6324], ["O", 0.8836, 0.8619, 0.9848], ["Ta", 0.6662, 0.607, 0.762], ["O", 0.5755, 0.6177, 0.8218], ["O", 0.99, 0.2815, 0.6744], ["O", 0.5166, 0.2309, 0.5211], ["O", 0.2291, 0.5458, 0.9546], ["O", 0.529, 0.634, 0.4513], ["O", 0.2536, 0.4386, 0.716], ["O", 0.9957, 0.0513, 0.4773], ["O", 0.2164, 0.941, 0.7634], ["O", 0.1486, 0.9671, 0.6852], ["Ta", 0.2228, 0.3953, 0.8582], ["O", 0.3307, 0.9286, 0.9791], ["O", 0.28, 0.2443, 0.482], ["O", 0.4337, 0.6564, 0.6822], ["O", 0.3769, 0.3681, 0.9849], ["O", 0.7799, 0.2274, 0.6214], ["O", 0.6315, 0.6289, 0.9831], ["O", 0.6689, 0.1036, 0.8675], ["Ta", 0.627, 0.1248, 0.9275], ["O", 0.4935, 0.0219, 0.9123], ["Ta", 0.9533, 0.5192, 0.8035], ["Ta", 0.787, 0.4027, 0.8921], ["Ta", 0.3485, 0.343, 0.7536], ["O", 0.3748, 0.8849, 0.4421], ["O", 0.8658, 0.8796, 0.4451], ["Ta", 0.6348, 0.6248, 0.6478], ["O", 0.8715, 0.3547, 0.7912], ["O", 0.5398, 0.7352, 0.7579], ["O", 0.8815, 0.0814, 0.8165], ["O", 0.1834, 0.7064, 0.5513], ["O", 0.4866, 0.3287, 0.717], ["O", 0.8785, 0.3858, 0.4441], ["O", 0.0573, 0.7017, 0.9702], ["O", 0.0099, 0.5433, 0.5346], ["Al", 0.4195, 0.7594, 0.7241], ["Ta", 0.716, 0.0205, 0.8229], ["O", 0.7999, 0.4848, 0.9443], ["Ta", 0.6344, 0.1172, 0.5043], ["O", 0.0007, 0.7328, 0.8923], ["O", 0.2883, 0.4974, 0.5085], ["O", 0.9275, 0.4323, 0.6018]]}, "definitions": "The barrier for holes is the channel's valence edge less the insulator's, and that for electrons is the insulator's conduction edge less the channel's. By our own rule, the glass's valence edge passes over one filled level for every 20 anions, which in oxides usually puts it 0.2 to 0.7 eV under the highest, and with nitrogen can put it further. Its conduction edge passes over up to as many empty levels that are spread over fewer than ten atoms.", "run_times": ["r²SCAN and HSE06 on the channel's crystal in our DFT code (8 atoms): 40 s on 16 vCPUs (AMD EPYC).", "melt, quench and vibrations of the glass with PET-MAD, 6 runs (102 atoms): 797 to 1,451 s each on 4 vCPUs (AMD EPYC, Intel Xeon).", "r²SCAN relaxation of the glass in our DFT code, 6 runs (102 atoms): 92 to 294 s each on 16 vCPUs (AMD EPYC).", "levels of the glass in our DFT code, once with HSE06 and twice with dielectric-dependent PBE0, 6 runs (102 atoms): 207 to 438 s each on 16 vCPUs (AMD EPYC, Intel Xeon).", "melt and quench of the insulator on the channel with PET-MAD, 10 runs (220 atoms): 564 to 1,310 s each on 16 vCPUs (AMD EPYC, Intel Xeon).", "r²SCAN relaxation of the stack in our DFT code, 10 runs (220 atoms): 150 to 591 s each on 16 vCPUs (AMD EPYC, Intel Xeon)."]}